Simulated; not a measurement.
{"formula": "Sb4Se3S3", "space_group": "Pmc2_1", "property": "point defect", "of": {"defect": "interstitial S"}, "method": {"name": "HSE06 supercell at one k-point, with the atoms held where r²SCAN+rVV10 left them after a search in PBEsol, and corrected for its size", "program": "VASP 6.6.1, with our DFT code for the band gap and the permittivities, and pydefect 0.10.1 for the correction", "known_error": "This sort of defect wasn't checked systematically, but donors' levels deeper than 0.1 eV were 0.3 eV from measured ones on average, and anion vacancies' 0.5 eV."}, "notes": ["Charges from +2 to −2 were calculated, in a supercell of 60 atoms whose images lie 11.4 Å apart. There, at one mean-value k-point, away from Γ, VASP relaxed 16 defect structures with PBEsol, and then, with r²SCAN+rVV10, the best at each charge that the defect held. A relaxation stops, often at its first step in the second functional, once it is predicted to gain under 4 meV more in the first or 8 meV in the second, and that gain is counted. One that runs out of steps may have up to 50 meV left. The size correction (after Kumagai and Oba) uses a static permittivity of 12 to 130 by axis.", "Only its likeliest places were calculated, so a lower one may have been missed. Only the nearest neighbours are listed, so longer bonds may be left out.", "The remaining notes are on the crystal's structure and ground state.", "Without spin–orbit coupling, a narrow gap in r²SCAN+rVV10 of a compound of Sb, Te, Hg or Tl can be too wide as well as too narrow."], "caution": "Some of these results are doubtful; see the notes after them.", "structure": {"cell": {"a": 3.913, "b": 11.407, "c": 11.611}, "sites": [["Sb", "2a", 0, 0.0885, 0], ["Sb", "2a", 0, 0.2937, 0.3222], ["Sb", "2b", 0.5, 0.2098, 0.6225], ["Sb", "2b", 0.5, 0.4212, 0.9395], ["Se", "2a", 0, 0.049, 0.6869], ["Se", "2a", 0, 0.3815, 0.5285], ["Se", "2b", 0.5, 0.1233, 0.4152], ["S", "2a", 0, 0.3099, 0.8472], ["S", "2b", 0.5, 0.1968, 0.0932], ["S", "2b", 0.5, 0.4454, 0.2651]], "relaxed_in": "r²SCAN+rVV10", "starting_structure": "a calculated one from the Materials Project"}, "values": {"host_band_gap_eV": 1.49, "stable_charges": [2, 0, -2], "transition_levels": [{"charges": "+2/0", "above_valence_band_eV": 0.4, "below_conduction_band_eV": 1.09}, {"charges": "0/-2", "above_valence_band_eV": 1.25, "below_conduction_band_eV": 0.24}]}, "ground_state": {"method": "r²SCAN+rVV10", "program": "our DFT code", "energy_above_hull_meV_per_atom": 7, "magnetic_order": "none"}, "notes_on_the_results": {"notes": ["VASP then ran HSE06 on five of the defect's structures and on the perfect cell, with the atoms held. Those are the states that were stable in r²SCAN or might become so, and the hybrid hasn't tested any other charge. The valence-band top is the perfect cell's highest level, moved by r²SCAN's step from its k-point to the true top, and the gap of 1.5 eV is HSE06's by our DFT code. These values leave out spin–orbit coupling, which narrows the ground state's gap by 0.05 eV.", "As the Fermi level rises through the gap, the defect's charge goes from +2 to 0, then −2. (+2/0) lies 0.40 eV above the valence-band top and 1.09 eV below the conduction-band bottom. It takes more than one electron at once (negative U), and there the charge +1 lies 0.16 eV higher. (0/−2) lies 1.25 eV above the valence-band top and 0.24 eV below the conduction-band bottom. It takes more than one electron at once (negative U), and there the charge −1 lies 0.73 eV higher.", "Counting from the valence-band top, the study from r²SCAN+rVV10's energies, in the same gap, has (+2/0) at 0.46 eV; (0/−2) at 1.08 eV.", "At a charge of −2, it has 3 Sb at 2.50 to 2.70 Å, 2 S at 2.96 to 3.00 Å and 1 Se at 3.00 Å. At a charge of 0, it has 1 S at 2.03 Å, and one S atom has moved 1.0 Å away from it. At a charge of +2, it has 1 S at 2.02 Å, and one S atom has moved 0.8 Å off its site.", "That near the conduction-band bottom, and at so high a charge, (0/−2) may not lie in the gap at all, given the error of the correction for the cell's size."]}, "run_times": {"this_property": ["Our DFT code, r²SCAN single point, 2 runs (20 atoms): 11 s (20 k-points) and 1.7 min (90 k-points) on 4 vCPUs.", "Our DFT code, r²SCAN single point with band energies, 3 runs (20 atoms): from 8 s (48 k-points, bands at 4 k-points) to 37 s (20 k-points, bands at 60 k-points) on 16 vCPUs, summing to 73 s.", "Our DFT code, r²SCAN single point with band energies (20 atoms, 20 k-points, bands at 13 k-points): 23 s on 4 vCPUs (AMD EPYC 9R45).", "Our DFT code, HSE06 single point with band energies (20 atoms, 32 k-points, bands at 2 k-points): 2.9 min on 32 vCPUs (AMD EPYC).", "Our DFT code, r²SCAN DFPT Γ-point phonons, permittivity and Born charges with their ground state (20 atoms, 40 k-points, 160-point k-mesh for the density and further k-points of its own for the field's response): 13 s on one H100 GPU.", "Our DFT code, r²SCAN DFPT Γ-point phonons with their ground state (20 atoms, 162 k-points): 4.8 min on 16 vCPUs (AMD EPYC).", "pydefect, finite-size charge corrections, 19 runs: 2 to 4 s each on 4 vCPUs, summing to 45 s.", "Its runs, timed or not, include those on the perfect crystal, and the semilocal search for the defect's structures."]}}